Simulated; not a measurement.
{"formula": "CaAlTaO5", "space_group": "C2/c", "property": "vacancy", "of": {"defect": "O vacancy", "site": ["O", "8f", 0.1913, 0.4419, 0.9127], "charge": 0}, "method": {"name": "r²SCAN supercell, relaxed in a fixed cell", "program": "dft", "known_error": "In 25 pure metals the vacancy's energy was 0.3 eV from the measured one on average and up to 1.1 eV off, and O's in twelve oxides 0.8 eV and up to 1.9; no alloy or metallic compound was checked, and of magnetic compounds only two oxides, whose O vacancies were 0.3 and 0.9 eV too high."}, "notes": ["It is in a supercell of 80 atoms that repeats every 10.3 Å.", "In the compound the chemical potential of O is at most its element's, and wherever it is lower, the vacancy costs less by as much.", "Only the neutral defect was calculated, though in a crystal with a gap a charged one may cost less.", "An element's sites are numbered in the order in which the structure lists them.", "The values leave out spin–orbit coupling.", "The remaining notes are on the crystal's structure and ground state.", "In a wide-gap oxide of Ti, V, Nb, Ta, Mo or W, the gap in r²SCAN is typically 0 to 15% below the measured edge of absorption, by our tests."], "values": {"formation_energy_with_its_atom_put_in_its_element_eV": 6.55, "the_same_with_no_atom_moved_eV": 6.92, "element_as": "O₂ molecules", "change_of_net_moment_muB": 0.0}, "structure": {"cell": {"a": 6.719, "b": 8.939, "c": 7.368, "beta": 114.4}, "sites": [["Ca", "4e", 0, 0.3325, 0.25], ["Al", "4e", 0, 0.6835, 0.25], ["Ta", "4a", 0, 0, 0], ["O", "4e", 0, 0.0744, 0.25], ["O", "8f", 0.1037, 0.2038, 0.6128], ["O", "8f", 0.1913, 0.4419, 0.9127]], "relaxed_in": "r²SCAN", "starting_structure": "a calculated one from the Materials Project"}, "ground_state": {"method": "r²SCAN", "program": "dft", "energy_above_hull_meV_per_atom": 7, "magnetic_order": "none"}, "notes_on_the_results": {"notes": ["Of the sites that DFT relaxed, the cheapest is O3.", "Relaxing moves the nearest atoms: 1 Al by 0.27 Å inwards; 1 Ta by under 0.01 Å.", "The crystal's gap in r²SCAN is 4.49 eV, and the vacancy leaves 2.0 electrons in it, about 2.5 eV above the valence band.", "A learned potential (PET-OMat) gave DFT its first guesses, and found no other low minimum by pushing the atoms around this vacancy. Also relaxed: O2, 0.12 eV higher (its largest move is Ca's 0.26 Å and its highest filled level lies about 2.3 eV above the valence band); O1, 0.25 eV higher (its largest move is Ca's 0.18 Å and its highest filled level lies about 2.8 eV above the valence band)."]}, "run_times": {"this_property": ["The learned potential PET-OMat, relaxations of a supercell with a vacancy (79 atoms, 3 defect positions): 56 s on 16 vCPUs (Intel Xeon).", "r²SCAN relaxation in a fixed cell, 4 runs (8 k-points): from 29 s (80 atoms, 5 steps) to 45 s (79 atoms, 8 steps) on 16 vCPUs (AMD EPYC), summing to 2.4 min.", "r²SCAN single point, 11 runs (79 atoms): from 17 s (8 k-points) to 51 s (3×3×3 k-mesh) on 16 vCPUs (AMD EPYC), summing to 6.2 min.", "r²SCAN single point, 2 runs (16 atoms): 14 s (40 k-points) and 24 s (135 k-points) on 4 vCPUs (AMD EPYC).", "Together these used 2.6 vCPU-hours.", "Its runs, timed or not, include those on the perfect crystal, but not any shared ones behind its element's energy."]}}